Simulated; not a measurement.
{"material": "I4/mcm V₅Si₃(100) on Fm-3m ZrN(100)", "family": "joints between two conductors", "design": {"substrate": "ZrN", "film": "V5Si3", "fit": 1}, "method": "One abrupt interface between two stoichiometric slabs in vacuum, at 0 K, with the film strained to the substrate. Indices are on the axes of each space group's standard setting. Each crystal was relaxed beforehand in r²SCAN+rVV10 in VASP. The learned potential PET-MAD ranked its faces and endings, and with D3 chose the arrangement, and but for magnetic metals and some other magnets set the film's thinning and inner displacements and each slab's far face, which DFT holds as they are. r²SCAN+rVV10 in our DFT code (PAW, 480 eV, dipole correction) relaxed up to 6 Å on each side of the interface, and the same atoms of each slab alone, for up to three pairs of endings. The values are those of the pair with the highest work of separation less the cost of its two cuts, which is the potential's less what the bare slabs gain in DFT.", "check_against_measurements": {"summary": "The works were compared with published values for 30 pairs. The 6 pairs of solid elements, whose values rest on estimated surface energies, were 0.27 J/m² off (root mean square), but the 24 of a metal on a carbide, nitride or boride, mostly measured as liquid drops and then raised by 28% (the median by which the solid metals' calculated surface energies exceed their liquids' measured surface tensions), were 1.3 J/m² too high on average, and their differences hardly beat predicting none (1.15 against 1.26 J/m²). The work functions of 41 faces, nearly all of elements, were 0.31 eV off, and 0.11 eV too low on average. Works between other compounds, and the distance, are unchecked. About a fifth of the library was added after this comparison: most of its magnets, ordered alloys and semimetals, every crystal of over 24 atoms, and those with Pr, Nd or a noble gas.", "properties": {"work of separation": {"bar": "missed, with an error in a change of 1.18 J/m², against a bar of 0.45 and 1.44 for predicting no change", "least_change_taken_as_resolved": "1.45 J/m²"}, "contact potential": {"bar": "missed, with an error in a change of 0.41 eV, against a bar of 0.30 and 0.82 for predicting no change", "least_change_taken_as_resolved": "0.45 eV"}}}, "warnings": ["Nothing tests how far the two crystals would react in time, or whether this interface could be grown. Other faces, endings or oxygen contents can give very different values."], "substrate": {"formula": "ZrN", "space_group": "Fm-3m", "lattice_lengths_A": [4.58, 4.58, 4.58], "face": "(100)", "cells_in_the_ending": 1, "outer_planes_before_relaxing": "ZrN, ZrN at 2.3 Å", "on_the_relaxed_bare_face": "each element's outermost atom lies at a depth of 0.0 Å for N and 0.2 Å for Zr", "bare_work_function_eV": 2.15}, "film": {"formula": "V5Si3", "space_group": "I4/mcm", "lattice_lengths_A": [9.34, 9.34, 4.69], "face": "(100)", "cells_in_the_ending": 1, "outer_planes_before_relaxing": "V₂, V₂ at 0.5 Å, Si₂ at 1.0 Å, V₂ at 1.9 Å", "on_the_relaxed_bare_face": "each element's outermost atom lies at a depth of 0.0 Å for V and 0.7 Å for Si", "note": "The lattice lengths are the unstrained crystal's, and the bare levels the strained film's.", "bare_work_function_eV": 3.8}, "fit": "1 cell of V₅Si₃(100) on 4 of ZrN(100), with [001] along [001], in 42.0 Å² and 96 atoms; the film is strained by −1.9% and −2.4% in the plane and +1.2% along its normal", "values": {"work_of_separation_J_per_m2": 4.82, "shortest_distance_across_A": 2.0, "contact_potential_eV": 1.66}, "standard_errors": {}, "definitions": {"work_of_separation_J_per_m2": "The energy to part the interface into two relaxed slabs, with the film still strained.", "shortest_distance_across_A": "The shortest distance between an atom of the substrate and one of the film.", "contact_potential_eV": "The film's work function less the substrate's, on the bare faces that join."}, "search": ["the learned potential PET-MAD, with D3's dispersion, relaxed 30 placings of 3 pairs of endings, and has a work of separation of 4.96 J/m² for this one", "ZrN ends, before relaxing and in one cell of its face, in ZrN, ZrN at 2.3 Å", "V₅Si₃ ends, before relaxing and in one cell of its face, in V₂, V₂ at 0.5 Å, Si₂ at 1.0 Å, V₂ at 1.9 Å"], "other_endings": [], "bonding": "shortest distance across 2.00 Å (V–N, the film's atom first); contacts within 1.17 times their covalent radii and 0.7 Å of both atoms' shortest: V–N 9.5 per nm² at 2.00–2.06 Å, Si–Zr 4.8 per nm² at 2.76 Å", "structure": {"cell_A": [[3.239, 3.239, 0.0], [-6.477, 6.477, 0.0], [0.0, 0.0, 40.32]], "symbols": "Zr N Zr N Zr N Zr N Zr N Zr N Zr N Zr N Zr N Zr N Zr N Zr N Zr N Zr N Zr N Zr N Zr N Zr N Zr N Zr N Zr N Zr N Zr N Zr N Si Si V V V V Si Si V V Si Si V V V V Si Si V V V V Si Si V V Si Si V V V V Si Si V V V V Si Si V V Si Si V V V V", "substrate_atoms": 48, "positions_from_the_learned_potential_A": [[-1.62, 4.86, 7.04], [-3.23, 6.48, 6.84], [-0.0, 6.48, 9.23], [-1.62, 4.86, 9.19], [-1.62, 4.86, 11.5], [-0.0, 3.24, 11.5], [-3.24, 3.24, 13.79], [-1.62, 4.86, 13.79], [-1.61, 4.85, 16.1], [-3.24, 3.24, 16.12], [-3.24, 3.24, 18.44], [-1.6, 4.84, 18.39], [-4.86, 4.86, 7.04], [-6.47, 6.48, 6.84], [-3.24, 6.48, 9.23], [-4.86, 4.86, 9.19], [-1.62, 8.1, 11.5], [-0.0, 6.48, 11.5], [-3.24, 6.48, 13.79], [-1.62, 8.1, 13.79], [-1.61, 8.09, 16.07], [-3.23, 6.47, 16.07], [-3.21, 6.45, 18.35], [-4.85, 4.85, 18.28], [-4.86, 8.1, 7.04], [0.0, 3.24, 6.84], [-3.24, 9.71, 9.23], [-4.86, 8.1, 9.19], [1.62, 1.62, 11.5], [-3.24, 6.48, 11.5], [0.0, 0.0, 13.79], [1.62, 1.62, 13.79], [1.61, 1.63, 16.07], [-0.0, 0.0, 16.07], [-0.02, 0.03, 18.35], [1.62, 1.62, 18.28], [-1.62, 1.62, 7.04], [-3.23, 3.24, 6.84], [-0.0, 3.24, 9.23], [-1.62, 1.62, 9.19], [1.62, 4.86, 11.5], [3.24, 3.24, 11.5], [0.0, 3.24, 13.79], [1.62, 4.86, 13.79], [1.61, 4.87, 16.1], [0.0, 3.24, 16.12], [0.0, 3.24, 18.44], [-1.63, 1.63, 18.39], [1.24, 2.01, 33.48], [-4.47, 4.49, 33.48], [-2.34, 5.59, 32.73], [-0.88, 0.9, 32.73], [-4.85, 6.49, 32.03], [-3.23, 8.1, 32.03], [-1.61, 3.25, 32.2], [0.01, 4.86, 32.21], [0.6, 2.65, 31.21], [-3.83, 3.84, 31.22], [-2.98, 6.22, 30.44], [-0.26, 0.27, 30.44], [-1.27, 4.52, 29.99], [-1.96, 1.97, 29.99], [-5.17, 5.18, 29.4], [-4.54, 7.79, 29.4], [-3.49, 3.5, 28.86], [0.26, 2.99, 28.85], [-0.65, 0.66, 28.01], [-2.58, 5.83, 28.01], [0.0, 4.86, 27.31], [-1.62, 3.25, 27.31], [-3.24, 8.1, 27.31], [-4.86, 6.48, 27.31], [-4.2, 4.21, 26.6], [0.97, 2.28, 26.6], [-1.35, 1.36, 25.73], [-1.88, 5.13, 25.73], [-6.15, 6.15, 25.22], [-3.57, 6.81, 25.22], [-0.34, 3.59, 24.67], [-2.89, 2.9, 24.66], [1.33, 1.91, 24.18], [-4.57, 4.57, 24.18], [-2.25, 5.5, 23.33], [-0.98, 0.98, 23.33], [-4.85, 6.48, 22.69], [-3.24, 8.1, 22.69], [-1.61, 3.24, 22.52], [0.0, 4.86, 22.52], [0.64, 2.61, 21.83], [-3.87, 3.88, 21.83], [-3.02, 6.27, 21.11], [-0.21, 0.21, 21.11], [-1.4, 4.65, 20.44], [-1.82, 1.83, 20.44], [-5.07, 5.08, 20.24], [-4.63, 7.88, 20.24]], "relaxed_positions_A": [[-1.62, 4.86, 7.04], [-3.23, 6.48, 6.84], [-0.0, 6.48, 9.23], [-1.62, 4.86, 9.19], [-1.62, 4.86, 11.5], [0.0, 3.24, 11.5], [-3.24, 3.24, 13.79], [-1.62, 4.86, 13.79], [-1.61, 4.84, 16.1], [-3.23, 3.24, 16.14], [-3.24, 3.24, 18.48], [-1.6, 4.84, 18.39], [-4.86, 4.86, 7.04], [-6.47, 6.48, 6.84], [-3.24, 6.48, 9.23], [-4.86, 4.86, 9.19], [-1.62, 8.1, 11.5], [0.0, 6.48, 11.5], [-3.24, 6.48, 13.79], [-1.62, 8.1, 13.79], [-1.61, 8.09, 16.07], [-3.24, 6.48, 16.09], [-3.21, 6.45, 18.38], [-4.85, 4.85, 18.29], [-4.86, 8.1, 7.04], [0.0, 3.24, 6.84], [-3.24, 9.71, 9.23], [-4.86, 8.1, 9.19], [1.62, 1.62, 11.5], [-3.24, 6.48, 11.5], [0.0, 0.0, 13.79], [1.62, 1.62, 13.79], [1.61, 1.63, 16.07], [0.0, -0.0, 16.09], [-0.03, 0.03, 18.38], [1.61, 1.63, 18.29], [-1.62, 1.62, 7.04], [-3.23, 3.24, 6.84], [-0.0, 3.24, 9.23], [-1.62, 1.62, 9.19], [1.62, 4.86, 11.5], [3.24, 3.24, 11.5], [0.0, 3.24, 13.79], [1.62, 4.86, 13.79], [1.61, 4.87, 16.1], [-0.0, 3.24, 16.14], [0.0, 3.24, 18.48], [-1.64, 1.64, 18.39], [1.24, 2.01, 33.54], [-4.47, 4.48, 33.54], [-2.34, 5.59, 32.79], [-0.88, 0.9, 32.79], [-4.85, 6.48, 32.08], [-3.23, 8.1, 32.08], [-1.61, 3.24, 32.26], [0.01, 4.86, 32.26], [0.6, 2.64, 31.27], [-3.83, 3.83, 31.27], [-2.98, 6.22, 30.5], [-0.26, 0.26, 30.5], [-1.27, 4.52, 30.04], [-1.96, 1.97, 30.04], [-5.17, 5.18, 29.46], [-4.54, 7.78, 29.46], [-3.49, 3.5, 28.91], [0.26, 2.99, 28.91], [-0.65, 0.65, 28.07], [-2.58, 5.83, 28.07], [0.0, 4.86, 27.37], [-1.62, 3.24, 27.36], [-3.24, 8.1, 27.36], [-4.86, 6.48, 27.37], [-4.2, 4.21, 26.66], [0.97, 2.27, 26.66], [-1.35, 1.35, 25.79], [-1.88, 5.13, 25.79], [-6.14, 6.14, 25.27], [-3.57, 6.81, 25.27], [-0.34, 3.59, 24.71], [-2.89, 2.89, 24.71], [1.33, 1.91, 24.23], [-4.56, 4.57, 24.23], [-2.24, 5.48, 23.36], [-0.99, 1.0, 23.36], [-4.86, 6.48, 22.74], [-3.24, 8.1, 22.74], [-1.62, 3.24, 22.54], [0.0, 4.86, 22.54], [0.64, 2.6, 21.88], [-3.87, 3.88, 21.88], [-3.02, 6.26, 21.13], [-0.22, 0.22, 21.13], [-1.38, 4.63, 20.43], [-1.85, 1.85, 20.43], [-5.09, 5.09, 20.25], [-4.63, 7.87, 20.25]], "largest_force_eV_per_A": 0.021}, "run_times": ["structure search with the learned potential PET-MAD and D3 (96 atoms): 234 s on 16 vCPUs (AMD EPYC).", "r²SCAN+rVV10 relaxation of a slab in our DFT code, 3 runs (48 to 96 atoms): 53 to 148 s each on 16 vCPUs (AMD EPYC).", "r²SCAN+rVV10 single point of a slab in our DFT code, 3 runs (48 to 96 atoms): 39 to 292 s each on 16 vCPUs (AMD EPYC)."]}